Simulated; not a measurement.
{"material": "amorphous Hf₀.₇Nd₀.₃O₁.₃₅N₀.₃₄ on 4H-SiC", "family": "amorphous insulators on GaN and silicon carbide", "design": {"channel": "4H-SiC", "host": "Hf", "guest": "Nd", "share": 0.3, "nitrogen": 0.2}, "what": "one periodic stack of amorphous Hf₀.₇Nd₀.₃O₁.₃₅N₀.₃₄ and 4H-SiC(0001), with two interfaces", "formula": "Hf24Nd10C120H24N14O54Si120", "method": "Quenched from the melt with the learned potential PET-MAD, and partly relaxed in r²SCAN (our DFT code) with the channel's inner planes held. The barriers use this stack's line-up, HSE06 edges for the channel, and dielectric-dependent PBE0 edges for the vibrating glass. The channel is two mirrored halves, whose backs are capped with hydrogen and face each other across a gap.", "check_against_measurements": {"summary": "Barriers for holes were compared with 18 photoemission values from three groups, mostly of simple oxides on GaN. A change of insulator within one group's values was 0.63 eV off, against 1.03 eV for predicting no change, but among the metal oxides alone it was hardly better than predicting no change. Barriers for electrons failed the same check (1.6 eV off, no better than no change), and oxynitrides, the interface's own dipole and the other properties are unchecked.", "properties": {"barrier for holes": {"bar": "missed, with an error in a change of 0.63 eV, where 0.5 was allowed and predicting no change gives 1.03", "least_change_taken_as_resolved": "0.65 eV"}}, "failed": {"barrier for electrons": "an error in a change of 1.63 eV, against a bar of 0.50 and 1.60 for predicting no change"}}, "known_limit": "Against 12 measured cases on GaN and SiC, ten of this method's conduction edges were within about 0.8 eV, as often high as low. MgO's was about 3 eV too low, and that of an oxide of Al and Ti 1.5 eV too high. So a change in the barrier for electrons between insulators was no better than predicting none. Where our DFT code holds a lanthanide's 4f shell in the core, it uses pslibrary's PAW files with an added f projector. That projector was set by agreement with VASP, so a repeat in VASP isn't wholly independent.", "caveats": ["The learned potential treated Nd as La. DFT has Nd with its 4f shell in the core, so the edges leave out any 4f levels.", "By our own rule, a cell is partly crystallised if its cations' strongest Bragg peak is over half a perfect crystal's. Glassy ones have 0.15 to 0.4 of it, and some lie between.", "The hybrid's gaps of these glasses can miss those of real films by about 2 eV either way. Silica's is 9.9 eV against a measured 8.9 (Afanas'ev and Stesmans, 2000), and MgO's barriers on GaN are 2.3 eV for holes and 0.1 for electrons, against a measured 1.2 and 2.8 (Supardan and colleagues, 2019)."], "against_photoemission": "This very pair wasn't compared. In the check's HfO₂ on 4H-SiC, the insulator's conduction edge over the channel's valence edge is 0.23 eV above one group's measured value, and the barrier for holes is 0.57 eV above one group's measured value. Nitrogen moves the valence edge, and this design may miss by another amount.", "quench_ps": 13.8, "partly_crystallised": false, "strongest_bragg_peak_of_the_cations": 0.259, "barriers_ev": {"electrons": -0.095, "holes": 1.595}, "r2scan_gap_at_one_k_point_ev": 2.349, "largest_force_left_ev_angstrom": 0.19, "structure_from_learned_potential": {"lattice_angstrom": [[9.228, 5.328, 0.0], [-9.228, 5.328, 0.0], [0.0, 0.0, 44.123]], "sites_fractional": [["Si", 0.0069, 0.5064, 0.6218], ["Si", 0.1677, 0.8355, 0.6202], ["Si", 0.9973, 0.9987, 0.6222], ["Si", 0.1686, 0.3328, 0.6229], ["Si", 0.3325, 0.6668, 0.6187], ["Si", 0.3302, 0.1622, 0.6232], ["Si", 0.5002, 0.4996, 0.6201], ["Si", 0.663, 0.8333, 0.62], ["Si", 0.5015, 0.0041, 0.6229], ["Si", 0.6728, 0.3366, 0.6219], ["Si", 0.836, 0.6719, 0.6203], ["Si", 0.8359, 0.1674, 0.6215], ["C", 0.1681, 0.6689, 0.6057], ["C", 0.3361, 0.002, 0.6071], ["C", 0.1657, 0.1659, 0.6077], ["C", 0.3341, 0.4993, 0.6067], ["C", 0.499, 0.8364, 0.6068], ["C", 0.5011, 0.332, 0.6084], ["C", 0.6657, 0.6671, 0.6065], ["C", 0.8317, 0.999, 0.607], ["C", 0.6686, 0.1687, 0.6078], ["C", 0.8374, 0.5035, 0.6074], ["C", 0.0009, 0.8357, 0.6062], ["C", 0.0033, 0.3364, 0.6079], ["Si", 0.1664, 0.6668, 0.5635], ["Si", 0.334, 0.0007, 0.5644], ["Si", 0.1663, 0.1663, 0.5648], ["Si", 0.3331, 0.4992, 0.5639], ["Si", 0.4998, 0.8345, 0.5639], ["Si", 0.4999, 0.3325, 0.5646], ["Si", 0.6664, 0.6667, 0.5637], ["Si", 0.8333, 1.0, 0.5642], ["Si", 0.6667, 0.167, 0.5646], ["Si", 0.8343, 0.5004, 0.5643], ["Si", 0.0002, 0.8341, 0.5639], ["Si", 0.0008, 0.3339, 0.5647], ["C", 0.1667, 0.5, 0.5499], ["C", 0.3333, 0.8333, 0.5499], ["C", 0.1667, 1.0, 0.5499], ["C", 0.3333, 0.3333, 0.5499], ["C", 0.5, 0.6667, 0.5499], ["C", 0.5, 0.1667, 0.5499], ["C", 0.6667, 0.5, 0.5499], ["C", 0.8333, 0.8333, 0.5499], ["C", 0.6667, 1.0, 0.5499], ["C", 0.8333, 0.3333, 0.5499], ["C", 0.0, 0.6667, 0.5499], ["C", 0.0, 0.1667, 0.5499], ["Si", 0.1667, 0.5, 0.507], ["Si", 0.3333, 0.8333, 0.507], ["Si", 0.1667, 1.0, 0.507], ["Si", 0.3333, 0.3333, 0.507], ["Si", 0.5, 0.6667, 0.507], ["Si", 0.5, 0.1667, 0.507], ["Si", 0.6667, 0.5, 0.507], ["Si", 0.8333, 0.8333, 0.507], ["Si", 0.6667, 1.0, 0.507], ["Si", 0.8333, 0.3333, 0.507], ["Si", 0.0, 0.6667, 0.507], ["Si", 0.0, 0.1667, 0.507], ["C", 0.1667, 0.6667, 0.4927], ["C", 0.3333, 0.0, 0.4927], ["C", 0.1667, 0.1667, 0.4927], ["C", 0.3333, 0.5, 0.4927], ["C", 0.5, 0.8333, 0.4927], ["C", 0.5, 0.3333, 0.4927], ["C", 0.6667, 0.6667, 0.4927], ["C", 0.8333, 0.0, 0.4927], ["C", 0.6667, 0.1667, 0.4927], ["C", 0.8333, 0.5, 0.4927], ["C", 0.0, 0.8333, 0.4927], ["C", 0.0, 0.3333, 0.4927], ["Si", 0.1667, 0.6667, 0.4499], ["Si", 0.3333, 0.0, 0.4499], ["Si", 0.1667, 0.1667, 0.4499], ["Si", 0.3333, 0.5, 0.4499], ["Si", 0.5, 0.8333, 0.4499], ["Si", 0.5, 0.3333, 0.4499], ["Si", 0.6667, 0.6667, 0.4499], ["Si", 0.8333, 0.0, 0.4499], ["Si", 0.6667, 0.1667, 0.4499], ["Si", 0.8333, 0.5, 0.4499], ["Si", 0.0, 0.8333, 0.4499], ["Si", 0.0, 0.3333, 0.4499], ["C", 1.0, 0.5, 0.4357], ["C", 0.1667, 0.8333, 0.4357], ["C", 0.0, 0.0, 0.4357], ["C", 0.1667, 0.3333, 0.4357], ["C", 0.3333, 0.6667, 0.4357], ["C", 0.3333, 0.1667, 0.4357], ["C", 0.5, 0.5, 0.4357], ["C", 0.6667, 0.8333, 0.4357], ["C", 0.5, 1.0, 0.4357], ["C", 0.6667, 0.3333, 0.4357], ["C", 0.8333, 0.6667, 0.4357], ["C", 0.8333, 0.1667, 0.4357], ["Si", 1.0, 0.5, 0.3928], ["Si", 0.1667, 0.8333, 0.3928], ["Si", 0.0, 0.0, 0.3928], ["Si", 0.1667, 0.3333, 0.3928], ["Si", 0.3333, 0.6667, 0.3928], ["Si", 0.3333, 0.1667, 0.3928], ["Si", 0.5, 0.5, 0.3928], ["Si", 0.6667, 0.8333, 0.3928], ["Si", 0.5, 1.0, 0.3928], ["Si", 0.6667, 0.3333, 0.3928], ["Si", 0.8333, 0.6667, 0.3928], ["Si", 0.8333, 0.1667, 0.3928], ["C", 0.1667, 0.6667, 0.3785], ["C", 0.3333, 0.0, 0.3785], ["C", 0.1667, 0.1667, 0.3785], ["C", 0.3333, 0.5, 0.3785], ["C", 0.5, 0.8333, 0.3785], ["C", 0.5, 0.3333, 0.3785], ["C", 0.6667, 0.6667, 0.3785], ["C", 0.8333, 0.0, 0.3785], ["C", 0.6667, 0.1667, 0.3785], ["C", 0.8333, 0.5, 0.3785], ["C", 0.0, 0.8333, 0.3785], ["C", 0.0, 0.3333, 0.3785], ["H", 0.1667, 0.6667, 0.3543], ["H", 0.3333, 0.0, 0.3543], ["H", 0.1667, 0.1667, 0.3543], ["H", 0.3333, 0.5, 0.3543], ["H", 0.5, 0.8333, 0.3543], ["H", 0.5, 0.3333, 0.3543], ["H", 0.6667, 0.6667, 0.3543], ["H", 0.8333, 0.0, 0.3543], ["H", 0.6667, 0.1667, 0.3543], ["H", 0.8333, 0.5, 0.3543], ["H", 0.0, 0.8333, 0.3543], ["H", 0.0, 0.3333, 0.3543], ["Si", 0.0029, 0.504, 0.9973], ["Si", 0.1609, 0.8365, 0.9993], ["Si", 0.999, 0.0062, 0.0002], ["Si", 0.1706, 0.3363, 0.0009], ["Si", 0.3365, 0.6711, 0.9991], ["Si", 0.3316, 0.1685, 0.0005], ["Si", 0.4985, 0.502, 0.0009], ["Si", 0.669, 0.8389, 0.0002], ["Si", 0.4989, 0.0021, 0.9994], ["Si", 0.6638, 0.3363, 0.0007], ["Si", 0.8325, 0.6699, 0.0006], ["Si", 0.8287, 0.1697, 0.9992], ["C", 0.1674, 0.6707, 0.0127], ["C", 0.331, 0.0003, 0.0134], ["C", 0.1662, 0.1678, 0.0149], ["C", 0.3345, 0.505, 0.0147], ["C", 0.5011, 0.837, 0.014], ["C", 0.4987, 0.3357, 0.0149], ["C", 0.6662, 0.6693, 0.0141], ["C", 0.8332, 0.0058, 0.0141], ["C", 0.6639, 0.1696, 0.0141], ["C", 0.8342, 0.5025, 0.0133], ["C", 0.997, 0.837, 0.0144], ["C", 0.9993, 0.3357, 0.013], ["Si", 0.1668, 0.6672, 0.0563], ["Si", 0.3328, 0.9996, 0.0567], ["Si", 0.1664, 0.1665, 0.0573], ["Si", 0.3336, 0.5011, 0.0572], ["Si", 0.4999, 0.8339, 0.0568], ["Si", 0.4998, 0.3337, 0.0574], ["Si", 0.6666, 0.6671, 0.0571], ["Si", 0.8335, 0.0014, 0.057], ["Si", 0.6662, 0.1671, 0.057], ["Si", 0.8338, 0.5004, 0.0567], ["Si", 0.9995, 0.834, 0.0571], ["Si", 0.9996, 0.3338, 0.0564], ["C", 0.1667, 0.5, 0.0712], ["C", 0.3333, 0.8333, 0.0712], ["C", 0.1667, 1.0, 0.0712], ["C", 0.3333, 0.3333, 0.0712], ["C", 0.5, 0.6667, 0.0712], ["C", 0.5, 0.1667, 0.0712], ["C", 0.6667, 0.5, 0.0712], ["C", 0.8333, 0.8333, 0.0712], ["C", 0.6667, 1.0, 0.0712], ["C", 0.8333, 0.3333, 0.0712], ["C", 0.0, 0.6667, 0.0712], ["C", 0.0, 0.1667, 0.0712], ["Si", 0.1667, 0.5, 0.1141], ["Si", 0.3333, 0.8333, 0.1141], ["Si", 0.1667, 1.0, 0.1141], ["Si", 0.3333, 0.3333, 0.1141], ["Si", 0.5, 0.6667, 0.1141], ["Si", 0.5, 0.1667, 0.1141], ["Si", 0.6667, 0.5, 0.1141], ["Si", 0.8333, 0.8333, 0.1141], ["Si", 0.6667, 1.0, 0.1141], ["Si", 0.8333, 0.3333, 0.1141], ["Si", 0.0, 0.6667, 0.1141], ["Si", 0.0, 0.1667, 0.1141], ["C", 0.1667, 0.6667, 0.1284], ["C", 0.3333, 0.0, 0.1284], ["C", 0.1667, 0.1667, 0.1284], ["C", 0.3333, 0.5, 0.1284], ["C", 0.5, 0.8333, 0.1284], ["C", 0.5, 0.3333, 0.1284], ["C", 0.6667, 0.6667, 0.1284], ["C", 0.8333, 0.0, 0.1284], ["C", 0.6667, 0.1667, 0.1284], ["C", 0.8333, 0.5, 0.1284], ["C", 0.0, 0.8333, 0.1284], ["C", 0.0, 0.3333, 0.1284], ["Si", 0.1667, 0.6667, 0.1712], ["Si", 0.3333, 0.0, 0.1712], ["Si", 0.1667, 0.1667, 0.1712], ["Si", 0.3333, 0.5, 0.1712], ["Si", 0.5, 0.8333, 0.1712], ["Si", 0.5, 0.3333, 0.1712], ["Si", 0.6667, 0.6667, 0.1712], ["Si", 0.8333, 0.0, 0.1712], ["Si", 0.6667, 0.1667, 0.1712], ["Si", 0.8333, 0.5, 0.1712], ["Si", 0.0, 0.8333, 0.1712], ["Si", 0.0, 0.3333, 0.1712], ["C", 1.0, 0.5, 0.1853], ["C", 0.1667, 0.8333, 0.1853], ["C", 0.0, 0.0, 0.1853], ["C", 0.1667, 0.3333, 0.1853], ["C", 0.3333, 0.6667, 0.1853], ["C", 0.3333, 0.1667, 0.1853], ["C", 0.5, 0.5, 0.1853], ["C", 0.6667, 0.8333, 0.1853], ["C", 0.5, 1.0, 0.1853], ["C", 0.6667, 0.3333, 0.1853], ["C", 0.8333, 0.6667, 0.1853], ["C", 0.8333, 0.1667, 0.1853], ["Si", 1.0, 0.5, 0.2283], ["Si", 0.1667, 0.8333, 0.2283], ["Si", 0.0, 0.0, 0.2283], ["Si", 0.1667, 0.3333, 0.2283], ["Si", 0.3333, 0.6667, 0.2283], ["Si", 0.3333, 0.1667, 0.2283], ["Si", 0.5, 0.5, 0.2283], ["Si", 0.6667, 0.8333, 0.2283], ["Si", 0.5, 1.0, 0.2283], ["Si", 0.6667, 0.3333, 0.2283], ["Si", 0.8333, 0.6667, 0.2283], ["Si", 0.8333, 0.1667, 0.2283], ["C", 0.1667, 0.6667, 0.2426], ["C", 0.3333, 0.0, 0.2426], ["C", 0.1667, 0.1667, 0.2426], ["C", 0.3333, 0.5, 0.2426], ["C", 0.5, 0.8333, 0.2426], ["C", 0.5, 0.3333, 0.2426], ["C", 0.6667, 0.6667, 0.2426], ["C", 0.8333, 0.0, 0.2426], ["C", 0.6667, 0.1667, 0.2426], ["C", 0.8333, 0.5, 0.2426], ["C", 0.0, 0.8333, 0.2426], ["C", 0.0, 0.3333, 0.2426], ["H", 0.1667, 0.6667, 0.2668], ["H", 0.3333, 0.0, 0.2668], ["H", 0.1667, 0.1667, 0.2668], ["H", 0.3333, 0.5, 0.2668], ["H", 0.5, 0.8333, 0.2668], ["H", 0.5, 0.3333, 0.2668], ["H", 0.6667, 0.6667, 0.2668], ["H", 0.8333, 0.0, 0.2668], ["H", 0.6667, 0.1667, 0.2668], ["H", 0.8333, 0.5, 0.2668], ["H", 0.0, 0.8333, 0.2668], ["H", 0.0, 0.3333, 0.2668], ["Hf", 0.2018, 0.7105, 0.6871], ["O", 0.454, 0.8285, 0.8171], ["O", 0.6936, 0.3555, 0.6596], ["O", 0.8239, 0.5394, 0.7195], ["Nd", 0.0328, 0.3147, 0.9306], ["N", 0.2608, 0.8517, 0.8587], ["O", 0.5002, 0.4991, 0.6588], ["Nd", 0.3282, 0.0721, 0.7567], ["O", 0.6571, 0.3427, 0.9624], ["O", 0.0278, 0.5237, 0.6593], ["O", 0.0814, 0.5624, 0.7199], ["O", 0.9688, 0.663, 0.9072], ["Nd", 0.8391, 0.3122, 0.8585], ["O", 0.9224, 0.0931, 0.7906], ["Hf", 0.9651, 0.8509, 0.9342], ["N", 0.8123, 0.8088, 0.8976], ["Hf", 0.1307, 0.191, 0.8182], ["O", 0.6658, 0.6898, 0.7064], ["O", 0.8018, 0.3257, 0.9106], ["N", 0.4076, 0.7828, 0.7098], ["Hf", 0.832, 0.4972, 0.9354], ["O", 0.8365, 0.6721, 0.9623], ["O", 0.6478, 0.5123, 0.9129], ["Hf", 0.2894, 0.4425, 0.8686], ["O", 0.3367, 0.2838, 0.8365], ["N", 0.5226, 0.1281, 0.8406], ["Hf", 0.5123, 0.663, 0.8139], ["N", 0.0033, 0.5081, 0.9581], ["O", 0.6438, 0.8215, 0.6576], ["Hf", 0.6932, 0.602, 0.8694], ["O", 0.5367, 0.9267, 0.902], ["Hf", 0.1464, 0.9797, 0.6852], ["O", 0.9478, 0.9445, 0.7247], ["Nd", 0.6761, 0.0402, 0.7894], ["O", 0.0114, 0.2811, 0.7333], ["N", 0.1738, 0.8568, 0.7208], ["Hf", 0.8135, 0.9042, 0.69], ["O", 0.2185, 0.162, 0.7208], ["Hf", 0.5547, 0.3178, 0.8203], ["O", 0.5041, 0.1771, 0.9125], ["Nd", 0.2163, 0.5066, 0.7552], ["O", 0.7175, 0.0127, 0.8455], ["Nd", 0.6113, 0.5284, 0.7551], ["O", 0.4984, 0.4978, 0.9634], ["Hf", 0.472, 0.3279, 0.9351], ["O", 0.7365, 0.0209, 0.7109], ["O", 0.5376, 0.0614, 0.7468], ["Nd", 0.9002, 0.3325, 0.6941], ["O", 0.6765, 0.8411, 0.9633], ["O", 0.2906, 0.5462, 0.8275], ["Hf", 0.2086, 0.6823, 0.8259], ["O", 0.6991, 0.8337, 0.7978], ["O", 0.4943, 0.29, 0.7774], ["Hf", 0.9041, 0.8696, 0.8024], ["O", 0.5065, 0.0068, 0.9622], ["O", 0.3406, 0.3323, 0.9008], ["N", 0.0151, 0.5802, 0.847], ["O", 0.1117, 0.0171, 0.7844], ["Hf", 0.4745, 0.6623, 0.6875], ["Hf", 0.892, 0.5741, 0.8095], ["Hf", 0.0371, 0.7863, 0.8672], ["O", 0.3431, 0.4916, 0.7123], ["O", 0.0836, 0.2928, 0.8526], ["O", 0.8247, 0.675, 0.6572], ["O", 0.5101, 0.0118, 0.6601], ["O", 0.2341, 0.5354, 0.8995], ["O", 0.3397, 0.1799, 0.9637], ["Hf", 0.4934, 0.9427, 0.8566], ["O", 0.3496, 0.6786, 0.9617], ["Hf", 0.0434, 0.1306, 0.7497], ["Hf", 0.329, 0.316, 0.688], ["N", 0.0378, 0.0046, 0.846], ["O", 0.1859, 0.3398, 0.6599], ["Hf", 0.0122, 0.687, 0.7439], ["N", 0.8689, 0.6979, 0.775], ["O", 0.69, 0.4207, 0.8582], ["O", 0.6008, 0.533, 0.8157], ["O", 0.5112, 0.6177, 0.865], ["Hf", 0.8611, 0.9862, 0.8714], ["Hf", 0.5417, 0.9906, 0.7043], ["O", 0.4535, 0.6059, 0.7725], ["O", 0.3288, 0.6615, 0.6562], ["Hf", 0.6948, 0.5144, 0.6849], ["Nd", 0.549, 0.6926, 0.9282], ["O", 0.8533, 0.1198, 0.9006], ["O", 0.8118, 0.1688, 0.9617], ["N", 0.316, 0.1524, 0.662], ["O", 0.5216, 0.3755, 0.7106], ["O", 0.9939, 0.0045, 0.9626], ["N", 0.0982, 0.646, 0.7852], ["N", 0.9828, 0.9835, 0.661], ["Nd", 0.2247, 0.7367, 0.927], ["Nd", 0.3169, 0.1131, 0.8752], ["O", 0.8404, 0.1663, 0.658], ["O", 0.1396, 0.8374, 0.962], ["O", 0.1854, 0.3361, 0.9647], ["O", 0.1983, 0.2945, 0.7775], ["O", 0.1292, 0.9374, 0.9044], ["Hf", 0.6449, 0.1103, 0.9285], ["N", 0.8619, 0.7221, 0.838], ["O", 0.7636, 0.3551, 0.8056], ["N", 0.1672, 0.8357, 0.6584]]}, "structure_after_r2scan": {"lattice_angstrom": [[9.228, 5.328, 0.0], [-9.228, 5.328, 0.0], [0.0, 0.0, 44.123]], "sites_fractional": [["Si", 0.0072, 0.5042, 0.6218], ["Si", 0.1681, 0.8337, 0.6205], ["Si", 1.0, 0.9982, 0.6205], ["Si", 0.1701, 0.3315, 0.6225], ["Si", 0.334, 0.6651, 0.6192], ["Si", 0.3304, 0.1604, 0.6233], ["Si", 0.5008, 0.4982, 0.6204], ["Si", 0.6646, 0.831, 0.6199], ["Si", 0.5013, 0.0016, 0.6237], ["Si", 0.6737, 0.3354, 0.6227], ["Si", 0.8369, 0.6685, 0.6202], ["Si", 0.8381, 0.1662, 0.6213], ["C", 0.1694, 0.6673, 0.6062], ["C", 0.3366, 0.0002, 0.6074], ["C", 0.1677, 0.1658, 0.607], ["C", 0.3352, 0.4985, 0.6068], ["C", 0.5004, 0.8346, 0.6072], ["C", 0.502, 0.3307, 0.6089], ["C", 0.6668, 0.6655, 0.6068], ["C", 0.8321, 0.9981, 0.6066], ["C", 0.6697, 0.1671, 0.6086], ["C", 0.8378, 0.5008, 0.6073], ["C", 0.0015, 0.8331, 0.606], ["C", 0.0037, 0.3346, 0.6081], ["Si", 0.1667, 0.6667, 0.5638], ["Si", 0.3341, 0.0003, 0.5646], ["Si", 0.167, 0.1665, 0.5645], ["Si", 0.3334, 0.4992, 0.564], ["Si", 0.4999, 0.8342, 0.5642], ["Si", 0.5001, 0.3323, 0.5649], ["Si", 0.6665, 0.6664, 0.5639], ["Si", 0.833, 0.9997, 0.5639], ["Si", 0.6669, 0.1667, 0.5649], ["Si", 0.8343, 0.4998, 0.5644], ["Si", 0.0004, 0.8334, 0.5638], ["Si", 0.0007, 0.3335, 0.5646], ["C", 0.1667, 0.5, 0.5499], ["C", 0.3333, 0.8333, 0.5499], ["C", 0.1667, 1.0, 0.5499], ["C", 0.3333, 0.3333, 0.5499], ["C", 0.5, 0.6667, 0.5499], ["C", 0.5, 0.1667, 0.5499], ["C", 0.6667, 0.5, 0.5499], ["C", 0.8333, 0.8333, 0.5499], ["C", 0.6667, 1.0, 0.5499], ["C", 0.8333, 0.3333, 0.5499], ["C", 0.0, 0.6667, 0.5499], ["C", 0.0, 0.1667, 0.5499], ["Si", 0.1667, 0.5, 0.507], ["Si", 0.3333, 0.8333, 0.507], ["Si", 0.1667, 1.0, 0.507], ["Si", 0.3333, 0.3333, 0.507], ["Si", 0.5, 0.6667, 0.507], ["Si", 0.5, 0.1667, 0.507], ["Si", 0.6667, 0.5, 0.507], ["Si", 0.8333, 0.8333, 0.507], ["Si", 0.6667, 1.0, 0.507], ["Si", 0.8333, 0.3333, 0.507], ["Si", 0.0, 0.6667, 0.507], ["Si", 0.0, 0.1667, 0.507], ["C", 0.1667, 0.6667, 0.4927], ["C", 0.3333, 0.0, 0.4927], ["C", 0.1667, 0.1667, 0.4927], ["C", 0.3333, 0.5, 0.4927], ["C", 0.5, 0.8333, 0.4927], ["C", 0.5, 0.3333, 0.4927], ["C", 0.6667, 0.6667, 0.4927], ["C", 0.8333, 0.0, 0.4927], ["C", 0.6667, 0.1667, 0.4927], ["C", 0.8333, 0.5, 0.4927], ["C", 0.0, 0.8333, 0.4927], ["C", 0.0, 0.3333, 0.4927], ["Si", 0.1667, 0.6667, 0.4499], ["Si", 0.3333, 0.0, 0.4499], ["Si", 0.1667, 0.1667, 0.4499], ["Si", 0.3333, 0.5, 0.4499], ["Si", 0.5, 0.8333, 0.4499], ["Si", 0.5, 0.3333, 0.4499], ["Si", 0.6667, 0.6667, 0.4499], ["Si", 0.8333, 0.0, 0.4499], ["Si", 0.6667, 0.1667, 0.4499], ["Si", 0.8333, 0.5, 0.4499], ["Si", 0.0, 0.8333, 0.4499], ["Si", 0.0, 0.3333, 0.4499], ["C", 1.0, 0.5, 0.4357], ["C", 0.1667, 0.8333, 0.4357], ["C", 0.0, 0.0, 0.4357], ["C", 0.1667, 0.3333, 0.4357], ["C", 0.3333, 0.6667, 0.4357], ["C", 0.3333, 0.1667, 0.4357], ["C", 0.5, 0.5, 0.4357], ["C", 0.6667, 0.8333, 0.4357], ["C", 0.5, 1.0, 0.4357], ["C", 0.6667, 0.3333, 0.4357], ["C", 0.8333, 0.6667, 0.4357], ["C", 0.8333, 0.1667, 0.4357], ["Si", 1.0, 0.5, 0.3928], ["Si", 0.1667, 0.8333, 0.3928], ["Si", 0.0, 0.0, 0.3928], ["Si", 0.1667, 0.3333, 0.3928], ["Si", 0.3333, 0.6667, 0.3928], ["Si", 0.3333, 0.1667, 0.3928], ["Si", 0.5, 0.5, 0.3928], ["Si", 0.6667, 0.8333, 0.3928], ["Si", 0.5, 1.0, 0.3928], ["Si", 0.6667, 0.3333, 0.3928], ["Si", 0.8333, 0.6667, 0.3928], ["Si", 0.8333, 0.1667, 0.3928], ["C", 0.1667, 0.6667, 0.3785], ["C", 0.3333, 0.0, 0.3785], ["C", 0.1667, 0.1667, 0.3785], ["C", 0.3333, 0.5, 0.3785], ["C", 0.5, 0.8333, 0.3785], ["C", 0.5, 0.3333, 0.3785], ["C", 0.6667, 0.6667, 0.3785], ["C", 0.8333, 0.0, 0.3785], ["C", 0.6667, 0.1667, 0.3785], ["C", 0.8333, 0.5, 0.3785], ["C", 0.0, 0.8333, 0.3785], ["C", 0.0, 0.3333, 0.3785], ["H", 0.1667, 0.6667, 0.3543], ["H", 0.3333, 0.0, 0.3543], ["H", 0.1667, 0.1667, 0.3543], ["H", 0.3333, 0.5, 0.3543], ["H", 0.5, 0.8333, 0.3543], ["H", 0.5, 0.3333, 0.3543], ["H", 0.6667, 0.6667, 0.3543], ["H", 0.8333, 0.0, 0.3543], ["H", 0.6667, 0.1667, 0.3543], ["H", 0.8333, 0.5, 0.3543], ["H", 0.0, 0.8333, 0.3543], ["H", 0.0, 0.3333, 0.3543], ["Si", 0.0002, 0.5001, 0.9969], ["Si", 0.159, 0.8333, 0.9989], ["Si", 0.9977, 0.0034, 0.0], ["Si", 0.1717, 0.3339, 0.0004], ["Si", 0.3363, 0.6682, 0.9986], ["Si", 0.3294, 0.165, 0.0008], ["Si", 0.4975, 0.5002, 0.0005], ["Si", 0.6683, 0.8355, 0.9999], ["Si", 0.4939, 0.9972, 0.0007], ["Si", 0.6598, 0.3307, 0.0005], ["Si", 0.83, 0.6659, 0.0001], ["Si", 0.8238, 0.1633, 0.9993], ["C", 0.1663, 0.6675, 0.0121], ["C", 0.3276, 0.9971, 0.014], ["C", 0.1645, 0.1652, 0.0149], ["C", 0.3338, 0.5028, 0.0146], ["C", 0.5001, 0.8337, 0.014], ["C", 0.497, 0.3333, 0.0146], ["C", 0.6651, 0.6664, 0.014], ["C", 0.8318, 0.0025, 0.0142], ["C", 0.6611, 0.1659, 0.0143], ["C", 0.8314, 0.4984, 0.0128], ["C", 0.995, 0.8336, 0.014], ["C", 0.9977, 0.3317, 0.0121], ["Si", 0.1667, 0.6666, 0.056], ["Si", 0.3318, 0.9989, 0.0569], ["Si", 0.166, 0.166, 0.0573], ["Si", 0.3336, 0.5009, 0.0571], ["Si", 0.4999, 0.833, 0.0568], ["Si", 0.4995, 0.3334, 0.0573], ["Si", 0.6664, 0.6666, 0.057], ["Si", 0.8333, 0.0007, 0.0569], ["Si", 0.6658, 0.1665, 0.0571], ["Si", 0.8332, 0.4996, 0.0565], ["Si", 0.9991, 0.8335, 0.0569], ["Si", 0.9995, 0.333, 0.0561], ["C", 0.1667, 0.5, 0.0712], ["C", 0.3333, 0.8333, 0.0712], ["C", 0.1667, 1.0, 0.0712], ["C", 0.3333, 0.3333, 0.0712], ["C", 0.5, 0.6667, 0.0712], ["C", 0.5, 0.1667, 0.0712], ["C", 0.6667, 0.5, 0.0712], ["C", 0.8333, 0.8333, 0.0712], ["C", 0.6667, 1.0, 0.0712], ["C", 0.8333, 0.3333, 0.0712], ["C", 0.0, 0.6667, 0.0712], ["C", 0.0, 0.1667, 0.0712], ["Si", 0.1667, 0.5, 0.1141], ["Si", 0.3333, 0.8333, 0.1141], ["Si", 0.1667, 1.0, 0.1141], ["Si", 0.3333, 0.3333, 0.1141], ["Si", 0.5, 0.6667, 0.1141], ["Si", 0.5, 0.1667, 0.1141], ["Si", 0.6667, 0.5, 0.1141], ["Si", 0.8333, 0.8333, 0.1141], ["Si", 0.6667, 1.0, 0.1141], ["Si", 0.8333, 0.3333, 0.1141], ["Si", 0.0, 0.6667, 0.1141], ["Si", 0.0, 0.1667, 0.1141], ["C", 0.1667, 0.6667, 0.1284], ["C", 0.3333, 0.0, 0.1284], ["C", 0.1667, 0.1667, 0.1284], ["C", 0.3333, 0.5, 0.1284], ["C", 0.5, 0.8333, 0.1284], ["C", 0.5, 0.3333, 0.1284], ["C", 0.6667, 0.6667, 0.1284], ["C", 0.8333, 0.0, 0.1284], ["C", 0.6667, 0.1667, 0.1284], ["C", 0.8333, 0.5, 0.1284], ["C", 0.0, 0.8333, 0.1284], ["C", 0.0, 0.3333, 0.1284], ["Si", 0.1667, 0.6667, 0.1712], ["Si", 0.3333, 0.0, 0.1712], ["Si", 0.1667, 0.1667, 0.1712], ["Si", 0.3333, 0.5, 0.1712], ["Si", 0.5, 0.8333, 0.1712], ["Si", 0.5, 0.3333, 0.1712], ["Si", 0.6667, 0.6667, 0.1712], ["Si", 0.8333, 0.0, 0.1712], ["Si", 0.6667, 0.1667, 0.1712], ["Si", 0.8333, 0.5, 0.1712], ["Si", 0.0, 0.8333, 0.1712], ["Si", 0.0, 0.3333, 0.1712], ["C", 1.0, 0.5, 0.1853], ["C", 0.1667, 0.8333, 0.1853], ["C", 0.0, 0.0, 0.1853], ["C", 0.1667, 0.3333, 0.1853], ["C", 0.3333, 0.6667, 0.1853], ["C", 0.3333, 0.1667, 0.1853], ["C", 0.5, 0.5, 0.1853], ["C", 0.6667, 0.8333, 0.1853], ["C", 0.5, 1.0, 0.1853], ["C", 0.6667, 0.3333, 0.1853], ["C", 0.8333, 0.6667, 0.1853], ["C", 0.8333, 0.1667, 0.1853], ["Si", 1.0, 0.5, 0.2283], ["Si", 0.1667, 0.8333, 0.2283], ["Si", 0.0, 0.0, 0.2283], ["Si", 0.1667, 0.3333, 0.2283], ["Si", 0.3333, 0.6667, 0.2283], ["Si", 0.3333, 0.1667, 0.2283], ["Si", 0.5, 0.5, 0.2283], ["Si", 0.6667, 0.8333, 0.2283], ["Si", 0.5, 1.0, 0.2283], ["Si", 0.6667, 0.3333, 0.2283], ["Si", 0.8333, 0.6667, 0.2283], ["Si", 0.8333, 0.1667, 0.2283], ["C", 0.1667, 0.6667, 0.2426], ["C", 0.3333, 0.0, 0.2426], ["C", 0.1667, 0.1667, 0.2426], ["C", 0.3333, 0.5, 0.2426], ["C", 0.5, 0.8333, 0.2426], ["C", 0.5, 0.3333, 0.2426], ["C", 0.6667, 0.6667, 0.2426], ["C", 0.8333, 0.0, 0.2426], ["C", 0.6667, 0.1667, 0.2426], ["C", 0.8333, 0.5, 0.2426], ["C", 0.0, 0.8333, 0.2426], ["C", 0.0, 0.3333, 0.2426], ["H", 0.1667, 0.6667, 0.2668], ["H", 0.3333, 0.0, 0.2668], ["H", 0.1667, 0.1667, 0.2668], ["H", 0.3333, 0.5, 0.2668], ["H", 0.5, 0.8333, 0.2668], ["H", 0.5, 0.3333, 0.2668], ["H", 0.6667, 0.6667, 0.2668], ["H", 0.8333, 0.0, 0.2668], ["H", 0.6667, 0.1667, 0.2668], ["H", 0.8333, 0.5, 0.2668], ["H", 0.0, 0.8333, 0.2668], ["H", 0.0, 0.3333, 0.2668], ["Hf", 0.2042, 0.7075, 0.6861], ["O", 0.4611, 0.8373, 0.8194], ["O", 0.6947, 0.3524, 0.6605], ["O", 0.824, 0.5248, 0.7193], ["Nd", 0.0181, 0.2957, 0.9341], ["N", 0.2586, 0.8433, 0.8611], ["O", 0.5009, 0.4985, 0.6592], ["Nd", 0.3265, 0.0959, 0.7564], ["O", 0.6479, 0.3269, 0.9618], ["O", 0.0286, 0.519, 0.6594], ["O", 0.0865, 0.5645, 0.7198], ["O", 0.9567, 0.6458, 0.9071], ["Nd", 0.8679, 0.3149, 0.8608], ["O", 0.91, 0.0862, 0.7874], ["Hf", 0.956, 0.8465, 0.934], ["N", 0.8005, 0.8033, 0.8967], ["Hf", 0.1302, 0.1912, 0.8161], ["O", 0.6557, 0.6696, 0.7089], ["O", 0.7955, 0.3074, 0.9112], ["N", 0.4115, 0.786, 0.7107], ["Hf", 0.819, 0.4832, 0.9348], ["O", 0.8316, 0.6632, 0.9617], ["O", 0.6369, 0.4996, 0.9121], ["Hf", 0.2757, 0.4332, 0.8687], ["O", 0.3259, 0.2811, 0.8378], ["N", 0.4862, 0.1194, 0.841], ["Hf", 0.5126, 0.6659, 0.8158], ["N", 0.9965, 0.5011, 0.9574], ["O", 0.6543, 0.8249, 0.6583], ["Hf", 0.6891, 0.5955, 0.8687], ["O", 0.5528, 0.9394, 0.9028], ["Hf", 0.1389, 0.9761, 0.6851], ["O", 0.9276, 0.9649, 0.7199], ["Nd", 0.6776, 0.0634, 0.7927], ["O", 0.0144, 0.2904, 0.7316], ["N", 0.1706, 0.8594, 0.7219], ["Hf", 0.8246, 0.9778, 0.6833], ["O", 0.2101, 0.1607, 0.7196], ["Hf", 0.5561, 0.3155, 0.8227], ["O", 0.4825, 0.1705, 0.912], ["Nd", 0.2239, 0.5074, 0.7537], ["O", 0.7229, 0.0571, 0.8472], ["Nd", 0.6103, 0.5265, 0.754], ["O", 0.5003, 0.4984, 0.9629], ["Hf", 0.4509, 0.3215, 0.9346], ["O", 0.726, 0.069, 0.7109], ["O", 0.5152, 0.0505, 0.7522], ["Nd", 0.8939, 0.3457, 0.6953], ["O", 0.6814, 0.8374, 0.9632], ["O", 0.2964, 0.554, 0.8286], ["Hf", 0.2155, 0.6863, 0.8247], ["O", 0.714, 0.8417, 0.8128], ["O", 0.5023, 0.3026, 0.7796], ["Hf", 0.9069, 0.8603, 0.8031], ["O", 0.4899, 0.9969, 0.9637], ["O", 0.3183, 0.316, 0.9008], ["N", 0.0252, 0.5737, 0.8464], ["O", 0.1077, 0.0135, 0.7829], ["Hf", 0.4849, 0.6689, 0.689], ["Hf", 0.8906, 0.5564, 0.8103], ["Hf", 0.0371, 0.7668, 0.8684], ["O", 0.3445, 0.4925, 0.7122], ["O", 0.0813, 0.305, 0.8446], ["O", 0.8267, 0.6635, 0.657], ["O", 0.5061, 0.0054, 0.661], ["O", 0.1869, 0.4974, 0.8995], ["O", 0.3352, 0.1726, 0.9641], ["Hf", 0.489, 0.9513, 0.8583], ["O", 0.3507, 0.6746, 0.961], ["Hf", 0.0319, 0.1323, 0.7481], ["Hf", 0.3291, 0.3158, 0.6877], ["N", 0.0317, 0.0018, 0.8439], ["O", 0.1872, 0.3364, 0.6594], ["Hf", 0.0145, 0.6826, 0.7443], ["N", 0.8579, 0.6798, 0.7755], ["O", 0.7109, 0.4244, 0.857], ["O", 0.5909, 0.5303, 0.823], ["O", 0.4968, 0.6076, 0.8702], ["Hf", 0.8527, 0.9788, 0.8677], ["Hf", 0.5194, 0.9976, 0.7071], ["O", 0.4675, 0.6166, 0.7738], ["O", 0.3332, 0.6609, 0.6568], ["Hf", 0.6935, 0.5167, 0.6856], ["Nd", 0.5545, 0.6918, 0.9279], ["O", 0.9276, 0.1425, 0.8936], ["O", 0.7996, 0.1574, 0.9618], ["N", 0.3123, 0.1481, 0.6623], ["O", 0.5175, 0.3631, 0.7118], ["O", 0.9938, 0.0035, 0.9623], ["N", 0.0984, 0.6377, 0.7846], ["N", 0.9864, 0.9871, 0.659], ["Nd", 0.2, 0.7036, 0.9291], ["Nd", 0.2933, 0.1027, 0.8741], ["O", 0.8494, 0.16, 0.6588], ["O", 0.1355, 0.8297, 0.9617], ["O", 0.1932, 0.3354, 0.9644], ["O", 0.1996, 0.2945, 0.7754], ["O", 0.1164, 0.9235, 0.9042], ["Hf", 0.6193, 0.1114, 0.9311], ["N", 0.8723, 0.7096, 0.8378], ["O", 0.7614, 0.3283, 0.8073], ["N", 0.1647, 0.8332, 0.659]]}, "definitions": "The barrier for holes is the channel's valence edge less the insulator's, and that for electrons is the insulator's conduction edge less the channel's. By our own rule, the glass's valence edge passes over one filled level for every 20 anions, which in oxides usually puts it 0.2 to 0.7 eV under the highest, and with nitrogen can put it further. Its conduction edge passes over up to as many empty levels that are spread over fewer than ten atoms.", "run_times": ["r²SCAN and HSE06 on the channel's crystal in our DFT code (8 atoms): 8 s on 16 vCPUs (Intel Xeon).", "melt, quench and vibrations of the glass with PET-MAD, 6 runs (99 atoms): 1,152 to 2,224 s each on 4 vCPUs (AMD EPYC, Intel Xeon).", "r²SCAN relaxation of the glass in our DFT code, 6 runs (99 atoms): 257 to 959 s each on 16 vCPUs (Intel Xeon).", "levels of the glass in our DFT code, once with HSE06 and twice with dielectric-dependent PBE0, 6 runs (99 atoms): 677 to 1,333 s each on 16 vCPUs (Intel Xeon).", "melt and quench of the insulator on the channel with PET-MAD, 10 runs (270 atoms): 769 to 2,527 s each on 16 vCPUs (AMD EPYC, Intel Xeon).", "r²SCAN relaxation of the stack in our DFT code, 10 runs (366 atoms): 341 to 886 s each on 16 vCPUs (Intel Xeon)."]}